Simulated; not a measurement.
{"formula": "PdAuZnGa", "space_group": "F-43m", "property": "Bader charges", "method": {"name": "r²SCAN, with Bader's analysis of the density", "program": "our DFT code", "known_error": "In our tests on over 100 crystals, our DFT code's and VASP's mean charges of an element differed by 0.01 e in the median, and by about 0.3 e at most, in perchlorates, where our DFT code's match a calculation with all the electrons."}, "notes": ["A Bader charge is not an oxidation state: in a salt it's usually smaller, and in an alloy it also counts how the atoms share the space.", "Our own script averages the atoms' charges, and gives any maximum of the density on a bond between two like atoms of a non-metal or metalloid to those atoms.", "Electrons between the atoms, as in an electride, count as an atom's unless the density has a maximum there.", "The values leave out spin–orbit coupling."], "values": {"mean_charges_e": {"Pd": -0.47, "Au": -0.75, "Zn": 0.59, "Ga": 0.63}, "mean_basin_volumes_Å3": {"Pd": 17.1, "Au": 19.7, "Zn": 11.2, "Ga": 12.3}}, "structure": {"cell": {"a": 6.222}, "sites": [["Pd", "4a", 0, 0, 0], ["Au", "4b", 0.5, 0.5, 0.5], ["Zn", "4c", 0.25, 0.25, 0.25], ["Ga", "4d", 0.75, 0.75, 0.75]], "relaxed_in": "r²SCAN", "starting_structure": "a calculated one from the Alexandria database"}, "ground_state": {"method": "r²SCAN", "program": "our DFT code", "energy_above_hull_meV_per_atom": 87, "magnetic_order": "none"}, "run_times": {"this_property": ["Our DFT code, r²SCAN single point with Bader charges (4 atoms, 15×15×15 k-mesh): 13 s on 4 vCPUs (AMD EPYC)."]}}